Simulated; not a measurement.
{"formula": "K2FeCr2O8·2H2O", "space_group": "P-1", "property": "refractive index and optical absorption", "method": {"name": "r²SCAN+U by independent particles, moved to HSE06's gap, without excitons, local fields, phonons or spin–orbit coupling", "program": "dft", "known_error": "We have no test on magnets, and in our tests on 54 other crystals with direct gaps over 1.2 eV, it missed the refractive index measured below the gap by 3% on average."}, "notes": ["In a magnet one shift for all transitions is crude, and those within an ion's own shell, which colour many such crystals, are missing.", "The onsets share the error of HSE06's gap. In our tests on 44 magnetic insulators of 3d metals, HSE06 missed the measured gap, mostly an edge of absorption, by 0.7 eV on average, and was usually too wide.", "Coordinates of k are in the reciprocal axes of the conventional cell.", "The remaining notes are on the crystal's structure and ground state.", "In our tests on oxides, the gap in r²SCAN with a U missed measured ones by 0.5 eV on average, and was about as often too wide as too narrow.", "r²SCAN+U can choose the wrong magnetic order, or give one to a crystal that really has none."], "caution": "Some of these results are doubtful; see the notes after them.", "structure": {"cell": {"a": 5.649, "b": 6.38, "c": 7.371, "alpha": 109.72, "beta": 96.99, "gamma": 105.29}, "sites": [["K", "2i", 0.2763, 0.6695, 0.2657], ["Fe", "1a", 0, 0, 0], ["Cr", "2i", 0.3637, 0.6992, 0.7743], ["O", "2i", 0.041, 0.0054, 0.2983], ["O", "2i", 0.1494, 0.7303, 0.9109], ["O", "2i", 0.2714, 0.4316, 0.6085], ["O", "2i", 0.3618, 0.2508, 0.0834], ["O", "2i", 0.393, 0.8865, 0.6665], ["H", "2i", 0.127, 0.9996, 0.6791], ["H", "2i", 0.1492, 0.1578, 0.3997]], "relaxed_in": "r²SCAN+U (U = 2.5 eV on Fe and 1 eV on Cr)", "starting_structure": "a calculated one from the Open Quantum Materials Database"}, "values": {"refractive_index_at_long_wavelengths": 1.99, "electronic_permittivity": 3.96, "refractive_index_at_589_nm": 1.89, "refractive_index_at_589_nm_by_polarisation": {"nearly perpendicular to the bc plane": 1.6, "at 26° from c": 1.96, "at 45° from b": 2.11}, "birefringence_at_long_wavelengths": 0.225, "birefringence_at_589_nm": 0.513, "abbe_number": null, "onset_of_direct_absorption_at_1_per_μm_eV": 1.87, "onset_above_band_gap_eV": 0.05, "onset_of_direct_absorption_at_10_per_μm_eV": 3.17, "direct_absorption_at_589_nm_per_μm": 6.3, "efficiency_of_an_ideal_solar_cell_0.5_μm_thick_by_direct_absorption_percent": 14.7}, "ground_state": {"method": "r²SCAN+U", "program": "dft", "energy_above_hull_meV_per_atom": 22, "magnetic_order": "ferromagnetic", "kind_of_order_is_decided_in_this_method": false}, "notes_on_the_results": {"notes": ["Every transition is moved up by 0.56 eV, which makes the least direct gap 1.87 eV, as in HSE06. The band gap in HSE06 is 1.82 eV, and without a phonon or the flip of a spin nothing is absorbed between the two.", "The transition across r²SCAN+U's least direct gap, at the zone-boundary point k = (0.5, 0, 0), is forbidden or nearly so: its Kane energy 2|p|²/m is under 0.01 eV. No transition at that point up to 3.0 eV higher has a mean Kane energy of 1 eV.", "Some polarisation reaches 1 per μm at 1.87 eV, but from 2.34 to 3.02 eV none does, and only at 3.43 eV do they all. The first polarisation lies nearly perpendicular to the bc plane and the last at 25° from b, 66° apart. In between, the strongest absorption falls back to 0.00 per μm, at 2.46 eV.", "Up to 9 eV, the mean ε₂, smoothed by 0.1 eV, has 6 peaks, of which the lowest in energy and the most prominent are 1.4 at 2.0 eV, 2.0 at 3.3 eV, 4.7 at 4.3 eV and 4.5 at 7.6 eV.", "Light of 589 nm lies above the direct gap, so the index there is the real part of a complex one, which we haven't tested and which can change fast with the wavelength. The mean index doesn't rise from 656 nm to 486, where it is 2.35 and 2.05, so it has no Abbe number.", "The mean indices, the absorption, its onsets and the efficiency are from n and k averaged over the three principal polarisations, whose permittivities are the eigenvalues of the complex tensor. The electronic permittivity is the mean of those eigenvalues in the static limit, and so needn't be the mean index squared. At 589 nm the three polarisations have indices of 1.62, 1.96 and 2.10, and coefficients 4πk/λ of 16, 0.17 and 2.2 per μm. The principal polarisations aren't all linear here, so their indices differ from those of linear ones, which give the birefringence. The onsets that are given for single polarisations are for linear ones, which needn't be these. Where the polarisations differ much, a real film or powder can be far from their mean, depending on its grains' size and orientation.", "Sunlight (AM1.5G) offers 19.1 mA/cm² above the band gap of 1.82 eV, of which a film 500 nm thick on a mirror, with no reflection at its front, absorbs 10.6. With only the radiative loss of a perfect absorber with that gap, a film's efficiency would be 14.7%.", "A weaker band lies below the main absorption, and the onset at 1 per μm may be either's.", "The remaining notes are on the crystal's structure and ground state.", "The magnetic order is undecided, since the lowest states are too close to rank with confidence."]}, "run_times": {"this_property": ["HSE06 single point with band energies (19 atoms, 36 k-points, bands at 7 k-points, spin-polarised): 53 s on 16 vCPUs (Intel Xeon).", "r²SCAN+U single point with independent-particle optics (19 atoms, 210 k-points, 133 bands, k·p interpolation between the k-points, spin-polarised): 3.4 min on 16 vCPUs (Intel Xeon).", "r²SCAN+U single point with independent-particle optics (19 atoms, 210 k-points, 1 k-point for the optics, 40 empty bands, spin-polarised): 2.1 min on 16 vCPUs (Intel Xeon).", "Together these used 1.7 vCPU-hours."]}}